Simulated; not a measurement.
{"formula": "CuRh2S4", "space_group": "Fd-3m", "property": "relaxed structure and ground state", "method": {"name": "r²SCAN+rVV10", "program": "dft", "in_general": "The crystal is relaxed with density functional theory in a plane-wave PAW code, using r²SCAN+rVV10, with spin. That is r²SCAN, a meta-GGA functional, with the nonlocal rVV10 term for dispersion forces. DFT starts from a learned potential's guess (PET-MAD or PET-OMat) where that lies near the starting structure, and from the starting structure too where the guess goes far. A few collinear magnetic orders are tried wherever a moment survives, and the relaxation keeps the starting symmetry unless such an order lowers it. All this is at 0 K, for perfectly ordered crystals, without zero-point energy, spin–orbit coupling or a Hubbard U."}, "structure": {"origin_choice": 2, "cell": {"a": 9.767}, "sites": [["Cu", "8a", 0.125, 0.125, 0.125], ["Rh", "16d", 0.5, 0.5, 0.5], ["S", "32e", 0.2585, 0.2585, 0.2585]], "relaxed_in": "r²SCAN+rVV10", "starting_structure": "a measured one from the Crystallography Open Database", "before_relaxation": {"space_group": "Fd-3m", "origin_choice": 2, "cell": {"a": 9.791}, "sites": [["Cu", "8a", 0.125, 0.125, 0.125], ["Rh", "16d", 0.5, 0.5, 0.5], ["S", "32e", 0.259, 0.259, 0.259]]}}, "values": {"volume_Å3_per_atom": 16.64, "density_g_per_cm3": 5.67, "formation_energy_eV_per_atom": -0.581, "cohesive_energy_eV_per_atom": 4.59, "band_gap_eV": 0.0, "magnetic_order": "none"}, "measured": ["Measured at an unlisted temperature: a = 9.791 Å (Riedel et al., Journal of Solid State Chemistry, 1981; COD 9012150). The relaxed volume is 0.7% smaller. In the measured cell, the relaxed fractional coordinates put every atom within 0.01 Å of its measured place."], "notes_on_the_results": {"notes": ["Relaxed CuRh₂S₄: space group Fd-3m, 14 atoms in the primitive cell, 16.64 Å³ per atom, 5.67 g/cm³", "Neighbours: Cu has 4 S at 2.26 Å [CuS₄ tetrahedron]. Rh has 6 S at 2.36 Å [RhS₆ octahedron, angles 86 to 94°]. S has 1 Cu at 2.26 Å and 3 Rh at 2.36 Å. The shortest Rh–Rh distance is 3.45 Å.", "Formation energy: −0.581 eV per atom, from fcc Cu (space group Fm-3m), fcc Rh (space group Fm-3m) and orthorhombic S₈ (space group Fddd).", "Magnetism: no moments. No lower state came from starting with parallel or opposed spins.", "Band gap (r²SCAN+rVV10): none, so it is a metal. The density of states at the Fermi level, averaged over about 0.1 eV, is 0.74 per eV per atom."]}, "run_times": {"this_calculation": ["r²SCAN+rVV10 single point, 8 runs (14 atoms): from 6 s (5×5×5 k-mesh, light settings) to 14 s (4×4×4 k-mesh, spin-polarised) on 4 vCPUs (AMD EPYC), summing to 75 s.", "r²SCAN+rVV10 single point, 2 runs (28 atoms, 108 k-points, spin-polarised, light settings): 10 to 19 s each on 16 vCPUs (AMD EPYC).", "r²SCAN+rVV10 relaxation (14 atoms, 6×6×6 k-mesh, 5 steps): 8 s on 16 vCPUs (AMD EPYC).", "r²SCAN+rVV10 single point with band energies (14 atoms, 6×6×6 k-mesh, bands at 45 k-points): 18 s on 16 vCPUs (Intel Xeon).", "Together these used 20 vCPU-minutes."]}}